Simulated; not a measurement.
{"formula": "HgGaSbTe", "space_group": "R3m", "property": "electronic permittivity and Born charges", "method": {"name": "HSE06 perturbation theory, with the ions held, on the structure from r²SCAN+rVV10", "program": "dft", "known_error": "In our tests of HSE06 on 19 crystals without moments, the electronic permittivity was typically 2% from the measured one, and at worst 35% too low."}, "notes": ["HSE06, or a U, can also open a gap in a crystal that is really a metal, and an insulator's response then doesn't apply to it.", "The structure's stability wasn't tested in HSE06."], "caution": "Some of these results are doubtful; see the notes after them.", "structure": {"cell": {"a": 4.422, "c": 22.21}, "sites": [["Hg", "3a", 0, 0, 0], ["Ga", "3a", 0, 0, 0.4921], ["Sb", "3a", 0, 0, 0.1227], ["Te", "3a", 0, 0, 0.611]], "relaxed_in": "r²SCAN+rVV10", "starting_structure": "a calculated one, made by putting other elements into a structure from the Materials Project or the Crystallography Open Database and relaxing it with the learned potential PET-OMat"}, "values": {"electronic_permittivity": null, "refractive_index": null, "principal_refractive_indices": null, "birefringence": null, "reflectance_below_the_gap": null, "electronic_polarisability_Å3_per_formula_unit": null, "electronic_permittivity_tensor": null, "born_charges_e": null}, "ground_state": {"method": "r²SCAN+rVV10", "program": "dft", "energy_above_hull_meV_per_atom": 29, "magnetic_order": "none"}, "notes_on_the_results": {"notes": ["The numbers that follow are only as calculated, and are too unsure to count as results. In HSE06 the least direct gap is under our limit of 0.3 eV, below which the response to a field may not be converged.", "Electronic permittivity ε∞, with the ions held: 14.26 in the plane of a and b and 13.71 along c, with a mean of 14.08. Well below the gap and above the vibrations, the mean gives a refractive index of 3.753, and the birefringence is 0.073, with the lower index for a field along c.", "Born charges in e, as means over directions: Hg +2.55, Ga +2.18, Sb −1.82 (principal values −2.16, −2.16 and −1.12), Te −2.92 (principal values −3.77, −2.50 and −2.50).", "The crystal has no gap in r²SCAN+rVV10, and a separate run found one of 0.23 eV in HSE06. Band gap in HSE06, with spin–orbit coupling: none, or under 0.05 eV, against 0.23 eV without it.", "Where the gap without exact exchange is narrow or closed, as it is here, HSE06's electronic permittivity can be far off.", "The remaining notes are on the crystal's structure and ground state.", "The ground state's bands, in r²SCAN+rVV10, touch or overlap only slightly, and that functional can close a real gap."]}, "run_times": {"this_property": ["HSE06 single point (4 atoms, 64 k-points): 15 s on 16 vCPUs (AMD EPYC).", "HSE06 DFPT permittivity and Born charges with their ground state (4 atoms, 64 k-points): 6.0 min on 16 vCPUs (AMD EPYC).", "HSE06 DFPT permittivity and Born charges with their ground state (4 atoms, 256 k-points, 864-point non-uniform k-mesh for the field's response in a reduced basis, 3×3×3 k-mesh for the exact exchange in that response): 11 min on 32 vCPUs (AMD EPYC).", "Together these used 7.6 vCPU-hours."]}}